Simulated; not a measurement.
{"formula": "CaMg30NbO32", "space_group": "P4/mmm", "property": "electric field gradients and quadrupole couplings", "method": {"name": "r²SCAN", "program": "dft", "known_error": "In our tests on 74 crystals, none a known magnet or with a U, 83 quadrupole couplings lay typically 10% from the measured ones, but small ones can be far off, and in four salts with nearly degenerate d orbitals Fe's Mössbauer splittings were mostly 1.6 to 3 times too large."}, "notes": ["The gradients are for atoms at rest. Vzz is the tensor's principal value of largest size. A coupling is the size of eQVzz/h, for the isotope's tabulated quadrupole moment Q (Stone, IAEA, INDC(NDS)-0833, 2021). A site's number counts its element's sites in the structure's order.", "The gradients are those of the magnetic state, whose order, uneven filling of the orbitals or slight distortion can give a site a gradient or an asymmetry that the structure's symmetry forbids. Where it makes a site's atoms differ, the largest is given. An NQR line leaves out the hyperfine field of that order, which would split it.", "The remaining notes are on the crystal's structure and ground state.", "r²SCAN can choose the wrong magnetic order, or give one to a crystal that really has none."], "caution": "Some of these results are doubtful; see the notes after them.", "structure": {"cell": {"a": 8.481, "c": 8.527}, "sites": [["Ca", "1a", 0, 0, 0], ["Mg", "1c", 0.5, 0.5, 0], ["Mg", "1d", 0.5, 0.5, 0.5], ["Mg", "2e", 0, 0.5, 0.5], ["Mg", "2f", 0, 0.5, 0], ["Mg", "4j", 0.2531, 0.2531, 0], ["Mg", "4k", 0.2521, 0.2521, 0.5], ["Mg", "8s", 0.2548, 0, 0.2506], ["Mg", "8t", 0.2505, 0.5, 0.2502], ["Nb", "1b", 0, 0, 0.5], ["O", "2g", 0, 0, 0.2494], ["O", "2h", 0.5, 0.5, 0.2502], ["O", "4i", 0, 0.5, 0.2507], ["O", "4l", 0.2638, 0, 0], ["O", "4m", 0.2632, 0, 0.5], ["O", "4n", 0.2526, 0.5, 0], ["O", "4o", 0.252, 0.5, 0.5], ["O", "8r", 0.2498, 0.2498, 0.2502]], "relaxed_in": "r²SCAN", "starting_structure": "a calculated one from the Materials Project"}, "values": {"sites": {"Ca": {"Vzz_1e21_V_per_m2": -3.21, "asymmetry": 0.0, "isotope": "43Ca", "quadrupole_coupling_size_MHz": 3.16, "highest_NQR_line_MHz": 0.678}, "Mg1": {"Vzz_1e21_V_per_m2": 0.44, "asymmetry": 0.0, "isotope": "25Mg", "quadrupole_coupling_size_MHz": 2.14, "highest_NQR_line_MHz": 0.641}, "Mg2": {"Vzz_1e21_V_per_m2": 0.34, "asymmetry": 0.0, "isotope": "25Mg", "quadrupole_coupling_size_MHz": 1.61, "highest_NQR_line_MHz": 0.484}, "Mg3": {"Vzz_1e21_V_per_m2": -1.37, "asymmetry": 0.17, "isotope": "25Mg", "quadrupole_coupling_size_MHz": 6.58, "highest_NQR_line_MHz": 1.96}, "Mg4": {"Vzz_1e21_V_per_m2": -2.04, "asymmetry": 0.04, "isotope": "25Mg", "quadrupole_coupling_size_MHz": 9.81, "highest_NQR_line_MHz": 2.94}, "Mg5": {"Vzz_1e21_V_per_m2": -0.28, "asymmetry": 0.36, "isotope": "25Mg", "quadrupole_coupling_size_MHz": 1.34, "highest_NQR_line_MHz": 0.392}, "Mg6": {"Vzz_1e21_V_per_m2": -0.193, "asymmetry": 0.01, "isotope": "25Mg", "quadrupole_coupling_size_MHz": 0.926, "highest_NQR_line_MHz": 0.278}, "Mg7": {"Vzz_1e21_V_per_m2": 0.172, "asymmetry": 0.26, "isotope": "25Mg", "quadrupole_coupling_size_MHz": 0.826, "highest_NQR_line_MHz": 0.245}, "Mg8": {"Vzz_1e21_V_per_m2": 0.104, "asymmetry": 0.86, "isotope": "25Mg", "quadrupole_coupling_size_MHz": 0.502, "highest_NQR_line_MHz": 0.136}, "Nb": {"Vzz_1e21_V_per_m2": -8.38, "asymmetry": 0.0, "Vzz_axis": "along c (towards a neighbouring O)", "isotope": "93Nb", "quadrupole_coupling_size_MHz": 64.9, "highest_NQR_line_MHz": 10.8}, "O1": {"Vzz_1e21_V_per_m2": -2.27, "asymmetry": 0.0, "isotope": "17O", "quadrupole_coupling_size_MHz": 1.41, "highest_NQR_line_MHz": 0.422}, "O2": {"Vzz_1e21_V_per_m2": -0.134, "asymmetry": 0.0, "isotope": "17O", "quadrupole_coupling_size_MHz": 0.083, "highest_NQR_line_MHz": 0.025}, "O3": {"Vzz_1e21_V_per_m2": 0.61, "asymmetry": 0.02, "isotope": "17O", "quadrupole_coupling_size_MHz": 0.381, "highest_NQR_line_MHz": 0.114}, "O4": {"Vzz_1e21_V_per_m2": -2.66, "asymmetry": 0.13, "isotope": "17O", "quadrupole_coupling_size_MHz": 1.65, "highest_NQR_line_MHz": 0.492}, "O5": {"Vzz_1e21_V_per_m2": 0.77, "asymmetry": 0.31, "isotope": "17O", "quadrupole_coupling_size_MHz": 0.475, "highest_NQR_line_MHz": 0.14}, "O6": {"Vzz_1e21_V_per_m2": 0.52, "asymmetry": 0.4, "isotope": "17O", "quadrupole_coupling_size_MHz": 0.32, "highest_NQR_line_MHz": 0.093}, "O7": {"Vzz_1e21_V_per_m2": 0.38, "asymmetry": 0.55, "isotope": "17O", "quadrupole_coupling_size_MHz": 0.235, "highest_NQR_line_MHz": 0.067}, "O8": {"Vzz_1e21_V_per_m2": -0.112, "asymmetry": 0.52, "isotope": "17O", "quadrupole_coupling_size_MHz": 0.07, "highest_NQR_line_MHz": 0.02}}}, "ground_state": {"method": "r²SCAN", "program": "dft", "energy_above_hull_meV_per_atom": 69, "magnetic_order": "antiferromagnetic"}, "notes_on_the_results": {"notes": ["By Löwdin's projections, Nb's d orbitals hold 4.20 electrons, and dxy + dx²−y² − (dxz + dyz)/2 − dz² is −0.04, with z along the axis of Vzz. These counts move charge from anions to cations, so they compare only between sites with like neighbours, and to about 0.03 electron. A positive imbalance makes Vzz more positive, but uneven p orbitals, which aren't counted, often outweigh it.", "Where the asymmetry is near 1, Vzz's sign and axis say little.", "The remaining notes are on the crystal's structure and ground state.", "The spins lie 8.5 Å or more apart and hardly couple, so they would be paramagnetic at all but the lowest temperatures.", "Without a U, the gap in r²SCAN of a compound with moments on an open d shell can be several times too narrow."]}, "run_times": {"this_property": ["r²SCAN single point with electric field gradients (128 atoms, 75 k-points, spin-polarised): 6.1 min on 16 vCPUs (Intel Xeon).", "r²SCAN single point (128 atoms, 75 k-points, spin-polarised): 3.8 min on 16 vCPUs (AMD EPYC).", "Together these used 2.6 vCPU-hours."]}}